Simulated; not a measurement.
{"material": "amorphous SiO₂/largely crystalline HfO₂ with an oxide layer of Zr", "family": "dipole layers between amorphous silica and largely crystalline hafnia", "design": {"dopant": "Zr", "codopant": null, "share": 50}, "added_cations_1e14_per_cm2": {"Zr": 7.26}, "method": "Learned potentials made this structure. NEP89 quenched the two films, and PET-MAD relaxed them, and then, with every mass set to 25 u, melted the middle of the stack at 5000 K, held it at 3200 K for 4.5 ps, cooled it to 1400 K in 9 ps and then to 100 K, and relaxed it. r²SCAN at 500 eV (PAW, Γ point, dipole correction) then relaxed it for up to 12 steps, towards 0.12 eV/Å. Atoms tagged 0 stayed where the potentials put them, and those tagged 2 moved as one body. The undoped stacks' and crystalline oxides' values were calculated beforehand in the DFT code, with the same PAW files. A threshold shift is the vacuum step of a blank, which is the same stack with a layer of HfO₂, less this stack's.", "check_against_measurements": "This method missed its check: for six elements, differences between mean shifts were 0.32 V off, where 0.25 was allowed and predicting no change gives 0.44. That supports a large change's direction, and not its size. The other quantities are unchecked. No measured shift was compared for Zr.", "limits": "There is no silicon channel, gate metal or fixed charge, and the layer was put at the interface by hand. The potentials have no explicit long-range electrostatics. PET-MAD's energies favour large dipoles more than r²SCAN's do, so it probably exaggerates differences between layers. The slab's free faces can set its gap. The melt's height is fixed by an assumed volume for each oxide, which the added thickness mostly repeats.", "note": "This is one small glass. Its step scatters from glass to glass by 0.6 to 1.2 V, depending on the layer, so only the mean of many is a prediction. A state's shares are as the DFT code divides it among the atoms, and another division would give other shares.", "zero_of_the_shifts": "The blank only adds HfO₂ to HfO₂, which should shift nothing, yet its vacuum step lies 0.26 ± 0.05 V from that of the stack with no layer, for an unknown cause. So the zero of these shifts is unsure by about that much, and those from the blank were mostly more negative than the measured ones. This layer's mean shift is negative from the blank and positive from the stack with no layer, so the calculation doesn't show which way it moves a threshold.", "threshold_shift_of_all_cells_V": {"mean": -0.075, "standard_error": 0.065, "cells": 125, "mean_from_the_stack_with_no_layer": 0.199}, "r2SCAN": {"vacuum_step_hafnia_less_silica_eV": -0.826, "slab_gap_eV": 3.985, "highest_filled_state_shares": {"Si": 0.04, "O": 0.94, "Hf": 0.0, "Zr": 0.02}, "lowest_empty_state_shares": {"Si": 0.01, "O": 0.39, "Hf": 0.09, "Zr": 0.51}, "threshold_shift_V": -0.647, "largest_force_left_eV_per_angstrom": 0.244, "dopants": {"Zr": {"effective_coordination_number": 4.8, "oxygen_bond_angstrom": 2.046, "share_of_its_oxygens_on_Si": 0.38, "share_of_its_oxygens_on_Hf": 0.48}}, "Si_O_Si_bridges": 41, "oxygens_on_one_Si": 13, "O_O_bonds": 0}, "structure_from_the_learned_potentials": {"cell_angstrom": [10.5, 10.5, 29.0], "elements": "Si Si O O O O O Si O O Si O O O Si O O O Si O O Si Si O O O O Si O O O O Si O Si O Si O Si O O O O O Si O Si Si Si O O Si Si O O O O O O Si O O O O O Si O Si Si O Si O O O O Hf O Hf Hf Hf O O O O O O Hf Hf Hf O O O Hf Hf Hf O O O O O Hf O O O O Hf Hf O O Hf O Hf O O O Hf Hf O O O Hf Hf O O Hf O Hf Hf O Hf O Hf O O O O O O O O O O O O Zr O O O Zr O Zr O O O Zr O O O Zr O Zr O O O O O Zr Zr", "tags": "000111010100000011001001000110110001111011011111100000000101101100010110222122122112112112122112112122221111222212121212121111222122111111112222111111111111111111111111", "positions_angstrom": [[7.484, 8.54, 6.076], [7.099, 0.85, 6.065], [1.597, 6.34, 5.734], [6.045, 1.144, 11.805], [4.559, 4.439, 11.727], [8.528, 0.23, 11.335], [4.735, 9.194, 8.743], [2.038, 9.959, 12.22], [6.748, 2.186, 5.198], [0.761, 10.437, 11.308], [2.865, 2.581, 6.201], [6.34, 3.605, 7.309], [8.898, 7.745, 6.123], [1.711, 3.65, 5.764], [1.023, 4.974, 6.376], [5.766, 0.5, 6.964], [1.929, 8.196, 12.248], [10.176, 3.02, 14.019], [5.43, 6.338, 5.84], [4.28, 2.982, 5.561], [7.904, 2.486, 10.084], [6.027, 9.98, 8.215], [9.657, 0.68, 7.895], [9.944, 2.826, 11.441], [5.428, 6.012, 7.455], [2.886, 7.628, 7.691], [1.308, 4.886, 7.978], [2.433, 7.389, 10.874], [1.275, 6.366, 10.305], [9.919, 5.189, 6.184], [6.657, 0.269, 9.452], [0.017, 5.2, 12.44], [6.574, 5.019, 8.092], [10.076, 2.051, 8.689], [5.82, 3.424, 5.768], [1.52, 3.352, 10.035], [7.286, 1.081, 10.702], [2.62, 2.012, 16.068], [2.076, 6.065, 14.91], [6.456, 7.503, 5.41], [3.723, 4.627, 9.163], [9.687, 4.634, 9.512], [7.07, 8.876, 7.624], [2.621, 6.248, 16.444], [4.631, 5.247, 10.346], [6.149, 5.147, 9.684], [0.256, 3.593, 12.605], [4.758, 0.649, 12.71], [9.804, 9.865, 10.751], [3.097, 2.569, 7.801], [2.08, 8.963, 5.605], [1.762, 10.338, 6.435], [2.645, 7.499, 6.086], [8.332, 1.097, 7.085], [2.472, 10.2, 7.879], [7.482, 9.965, 5.264], [10.321, 6.966, 8.134], [2.418, 8.719, 9.98], [4.007, 6.961, 5.397], [0.345, 5.72, 9.146], [3.565, 10.456, 11.789], [2.395, 1.121, 5.68], [9.655, 10.052, 9.102], [3.896, 6.696, 10.744], [0.201, 0.15, 6.764], [9.241, 6.435, 7.013], [7.943, 5.784, 7.704], [9.512, 3.0, 9.913], [3.154, 8.936, 8.613], [9.734, 8.351, 11.328], [2.502, 3.632, 8.901], [5.884, 4.93, 5.112], [5.626, 4.145, 21.871], [5.629, 7.645, 21.865], [8.154, 0.652, 22.066], [0.17, 7.648, 19.723], [8.151, 7.65, 22.062], [4.37, 0.645, 23.449], [5.39, 0.661, 19.7], [9.62, 4.147, 23.461], [2.9, 7.642, 22.056], [2.153, 4.501, 14.587], [3.359, 6.79, 14.185], [0.379, 0.658, 21.867], [4.137, 1.948, 13.57], [4.226, 5.878, 19.919], [4.371, 4.143, 23.454], [8.103, 2.447, 18.685], [2.767, 5.852, 18.454], [5.66, 2.397, 23.828], [9.552, 5.948, 20.047], [0.376, 4.145, 21.878], [9.62, 7.648, 23.45], [8.1, 5.865, 18.585], [0.202, 4.15, 19.773], [3.22, 2.391, 23.883], [1.55, 9.449, 20.204], [9.338, 0.762, 18.02], [0.412, 9.4, 23.812], [6.741, 9.363, 20.21], [1.788, 9.396, 22.344], [0.378, 7.644, 21.867], [2.904, 0.648, 22.058], [3.221, 9.393, 23.87], [6.806, 7.65, 18.264], [0.246, 0.652, 19.739], [5.289, 4.12, 19.782], [5.157, 4.447, 14.802], [8.47, 5.903, 23.882], [9.623, 0.649, 23.452], [5.631, 0.655, 21.869], [1.784, 2.395, 22.357], [1.544, 5.867, 20.173], [5.659, 9.396, 23.816], [4.2, 2.382, 19.862], [7.036, 5.898, 22.354], [2.811, 9.427, 18.408], [8.151, 4.148, 22.074], [10.313, 0.694, 15.308], [3.221, 5.898, 23.88], [4.109, 7.654, 15.85], [7.038, 9.4, 22.353], [9.554, 2.333, 20.072], [5.96, 7.696, 15.357], [5.402, 7.615, 19.715], [1.568, 2.389, 20.129], [4.369, 7.642, 23.444], [1.784, 5.892, 22.356], [8.473, 9.399, 23.88], [2.793, 2.406, 18.315], [0.41, 5.9, 23.828], [7.036, 2.399, 22.359], [1.574, 4.132, 18.233], [8.007, 9.438, 16.402], [4.257, 9.386, 19.82], [1.602, 0.615, 18.24], [6.765, 5.894, 20.192], [6.705, 4.077, 18.356], [1.635, 7.699, 18.355], [8.007, 2.682, 16.532], [8.472, 2.398, 23.888], [5.66, 5.897, 23.821], [0.412, 2.395, 23.831], [2.9, 4.144, 22.072], [8.64, 0.835, 16.096], [5.069, 10.248, 14.025], [8.602, 7.355, 13.962], [9.26, 7.551, 18.064], [1.252, 1.853, 14.507], [3.312, 9.414, 16.277], [3.761, 3.936, 13.456], [9.545, 9.419, 19.884], [4.167, 7.537, 17.976], [5.653, 1.942, 16.051], [8.025, 9.343, 18.554], [0.73, 6.866, 14.606], [4.129, 0.697, 17.967], [9.245, 4.156, 18.369], [7.812, 7.461, 15.742], [1.874, 0.085, 13.701], [10.2, 7.087, 12.888], [1.792, 2.965, 12.728], [7.601, 5.61, 16.504], [4.144, 4.119, 17.943], [6.885, 0.661, 18.356], [6.733, 2.407, 20.248], [4.192, 0.747, 15.634], [6.232, 3.825, 16.318]]}, "structure_after_r2SCAN": {"cell_angstrom": [10.5, 10.5, 29.0], "elements": "Si Si O O O O O Si O O Si O O O Si O O O Si O O Si Si O O O O Si O O O O Si O Si O Si O Si O O O O O Si O Si Si Si O O Si Si O O O O O O Si O O O O O Si O Si Si O Si O O O O Hf O Hf Hf Hf O O O O O O Hf Hf Hf O O O Hf Hf Hf O O O O O Hf O O O O Hf Hf O O Hf O Hf O O O Hf Hf O O O Hf Hf O O Hf O Hf Hf O Hf O Hf O O O O O O O O O O O O Zr O O O Zr O Zr O O O Zr O O O Zr O Zr O O O O O Zr Zr", "tags": "000111010100000011001001000110110001111011011111100000000101101100010110222122122112112112122112112122221111222212121212121111222122111111112222111111111111111111111111", "positions_angstrom": [[7.484, 8.54, 6.076], [7.099, 0.85, 6.065], [1.597, 6.34, 5.734], [6.098, 1.092, 11.792], [4.66, 4.323, 11.692], [8.566, 0.154, 11.328], [4.735, 9.194, 8.743], [2.122, 9.886, 12.173], [6.748, 2.186, 5.198], [0.808, 10.352, 11.313], [2.865, 2.581, 6.201], [6.34, 3.605, 7.309], [8.898, 7.745, 6.123], [1.711, 3.65, 5.764], [1.023, 4.974, 6.376], [5.766, 0.5, 6.964], [2.026, 8.11, 12.261], [10.335, 2.85, 13.928], [5.43, 6.338, 5.84], [4.28, 2.982, 5.561], [7.916, 2.455, 10.103], [6.027, 9.98, 8.215], [9.657, 0.68, 7.895], [9.999, 2.68, 11.396], [5.428, 6.012, 7.455], [2.886, 7.628, 7.691], [1.308, 4.886, 7.978], [2.488, 7.324, 10.866], [1.303, 6.339, 10.292], [9.919, 5.189, 6.184], [6.697, 0.242, 9.44], [0.159, 5.033, 12.331], [6.574, 5.019, 8.092], [10.076, 2.051, 8.689], [5.82, 3.424, 5.768], [1.532, 3.347, 10.027], [7.332, 1.029, 10.701], [2.833, 1.672, 16.082], [2.089, 5.566, 14.901], [6.456, 7.503, 5.41], [3.751, 4.597, 9.162], [9.69, 4.616, 9.528], [7.07, 8.876, 7.624], [2.692, 5.89, 16.368], [4.677, 5.184, 10.348], [6.185, 5.132, 9.679], [0.396, 3.424, 12.507], [4.802, 0.543, 12.648], [9.849, 9.794, 10.741], [3.097, 2.569, 7.801], [2.08, 8.963, 5.605], [1.762, 10.338, 6.435], [2.645, 7.499, 6.086], [8.332, 1.097, 7.085], [2.472, 10.2, 7.879], [7.482, 9.965, 5.264], [10.321, 6.966, 8.134], [2.451, 8.666, 9.988], [4.007, 6.961, 5.397], [0.341, 5.708, 9.146], [3.628, 10.387, 11.673], [2.395, 1.121, 5.68], [9.688, 10.04, 9.096], [3.939, 6.621, 10.759], [0.201, 0.15, 6.764], [9.241, 6.435, 7.013], [7.943, 5.784, 7.704], [9.51, 2.976, 9.911], [3.154, 8.936, 8.613], [9.806, 8.267, 11.296], [2.508, 3.632, 8.896], [5.884, 4.93, 5.112], [5.859, 3.74, 21.741], [5.861, 7.241, 21.734], [8.386, 0.247, 21.935], [0.403, 7.259, 19.615], [8.383, 7.245, 21.932], [4.602, 0.24, 23.318], [5.625, 0.252, 19.559], [9.852, 3.743, 23.33], [3.132, 7.238, 21.925], [2.216, 3.968, 14.779], [3.417, 6.072, 14.041], [0.612, 0.254, 21.736], [4.202, 1.798, 13.568], [4.462, 5.511, 19.824], [4.604, 3.739, 23.323], [8.327, 2.038, 18.558], [2.985, 5.438, 18.367], [5.892, 1.993, 23.698], [9.782, 5.544, 19.928], [0.608, 3.741, 21.747], [9.852, 7.244, 23.319], [8.354, 5.483, 18.451], [0.407, 3.747, 19.654], [3.453, 1.986, 23.752], [1.788, 9.063, 20.084], [9.558, 0.34, 17.906], [0.644, 8.995, 23.681], [6.986, 8.942, 20.063], [2.021, 8.991, 22.214], [0.61, 7.24, 21.736], [3.136, 0.244, 21.927], [3.453, 8.989, 23.739], [7.042, 7.26, 18.063], [0.467, 0.251, 19.624], [5.511, 3.725, 19.653], [5.42, 4.174, 14.724], [8.702, 5.499, 23.751], [9.856, 0.245, 23.321], [5.863, 0.251, 21.739], [2.016, 1.991, 22.226], [1.77, 5.462, 20.058], [5.892, 8.992, 23.685], [4.446, 1.967, 19.745], [7.268, 5.493, 22.223], [3.02, 9.05, 18.279], [8.384, 3.744, 21.944], [10.604, 0.501, 15.237], [3.454, 5.494, 23.749], [4.208, 7.208, 15.729], [7.271, 8.995, 22.222], [9.771, 1.928, 19.945], [6.035, 7.295, 15.161], [5.651, 7.206, 19.556], [1.79, 1.99, 20.014], [4.601, 7.238, 23.313], [2.016, 5.488, 22.226], [8.705, 8.994, 23.75], [3.004, 2.029, 18.222], [0.643, 5.496, 23.697], [7.268, 1.995, 22.228], [1.752, 3.737, 18.121], [8.266, 9.032, 16.257], [4.501, 8.956, 19.647], [1.818, 0.21, 18.13], [7.006, 5.492, 20.032], [6.894, 3.659, 18.176], [1.883, 7.322, 18.269], [8.29, 2.279, 16.397], [8.704, 1.993, 23.757], [5.892, 5.492, 23.69], [0.644, 1.99, 23.7], [3.133, 3.74, 21.941], [8.915, 0.447, 15.956], [5.146, 10.036, 13.868], [8.734, 7.078, 13.842], [9.513, 7.174, 17.998], [1.477, 1.797, 14.464], [3.518, 8.997, 16.134], [3.926, 3.86, 13.464], [9.773, 9.031, 19.787], [4.42, 7.06, 17.776], [5.873, 1.598, 15.908], [8.283, 8.951, 18.426], [0.841, 6.482, 14.538], [4.355, 0.295, 17.842], [9.442, 3.756, 18.255], [7.887, 7.11, 15.609], [2.059, -0.019, 13.66], [10.348, 6.909, 12.805], [1.945, 2.866, 12.611], [7.868, 5.241, 16.354], [4.286, 3.759, 17.913], [7.109, 0.257, 18.211], [6.966, 2.019, 20.108], [4.359, 0.428, 15.562], [6.579, 3.453, 16.14]]}, "run_times": ["melt and quench of 2 cells with the learned potential PET-MAD, 64 runs (168 atoms): 2,068 to 5,684 s each on 4 vCPUs (AMD EPYC, Intel Xeon).", "r²SCAN relaxation, 127 runs (168 atoms): 86 to 1,013 s each on 16 vCPUs (AMD EPYC, Intel Xeon).", "HSE06 single point, 4 runs (168 atoms): 453 to 601 s each on 16 vCPUs (AMD EPYC)."]}